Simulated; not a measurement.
{"formula": "TaC2H6TeCl5", "space_group": "Cmc2_1", "property": "orbital make-up of the electronic states", "method": {"name": "r²SCAN+rVV10, with Löwdin's projections of the states", "program": "our DFT code", "known_error": "In our tests on 61 crystals, our DFT code and VASP agreed within 0.05 eV on a centre and 1 point on a share nine times in ten, but another choice of orbitals often changes a share by 10 to 60% of itself, and typically moves a centre by 0.1 eV, or by 0.3 for an early metal's d and 0.7 for a metal's p."}, "notes": ["Our DFT code projects the states on free atoms' orbitals, made orthogonal by Löwdin's method, and our own script averages over energy, so counts and shares are approximate.", "A shell's centre is the mean energy of the middle 80% of its filled states, over all its element's atoms, and its marks are the means around their 10% and 90% points. Its count includes its share of the bonds, so a formally empty shell has one too.", "Energies are from the valence-band top, and states are counted down to −12 eV, or −17 for Ta 5d, C 2p, Te 5s, Te 5p and Cl 3p. A shell may have gaps between its marks, so its centre is a mean and needn't be a level. Weight in a distant band can pull a mark far out, and the centre too.", "The shares of the highest filled and the lowest empty state are means over any states that are degenerate with them. Those within 0.3 eV can differ, since a flatter band nearby can outweigh that state.", "The rest of the states lies in shells that aren't named, such as most elements' outer s, or in no orbital, as between the atoms. Most metals' empty p shells aren't projected on, so their neighbours' counts and shares take in part of that weight.", "These states are calculated without spin–orbit coupling, which would split Ta 5d and Te 5p.", "The remaining notes are on the crystal's structure and ground state.", "In a crystal of molecules, the gap in r²SCAN+rVV10 was typically 35 to 45% narrower than by G₀W₀ in our tests.", "With spin–orbit coupling a gap in r²SCAN+rVV10 is usually too narrow, so it needn't be nearer the real one than the gap without."], "structure": {"cell": {"a": 8.055, "b": 11.981, "c": 10.759}, "sites": [["Ta", "4a", 0, 0.2101, 0], ["C", "8b", 0.1923, 0.4536, 0.205], ["H", "8b", 0.1654, 0.3877, 0.2717], ["H", "8b", 0.1921, 0.4643, 0.7481], ["H", "8b", 0.1904, 0.0619, 0.6582], ["Te", "4a", 0, 0.4516, 0.0686], ["Cl", "4a", 0, 0.0221, 0.9511], ["Cl", "4a", 0, 0.1815, 0.2142], ["Cl", "4a", 0, 0.2731, 0.7941], ["Cl", "8b", 0.2137, 0.2643, 0.5033]], "relaxed_in": "r²SCAN+rVV10", "starting_structure": "a measured one from the Crystallography Open Database"}, "values": {"filled_shells": {"Ta 5d": {"electrons_per_atom": 3.3, "centre_eV": null, "lower_mark_eV": null, "upper_mark_eV": -2.7}, "C 2p": {"electrons_per_atom": 3.5, "centre_eV": -4.37, "lower_mark_eV": null, "upper_mark_eV": -2.2}, "H 1s": {"electrons_per_atom": 0.6, "centre_eV": -4.75, "lower_mark_eV": -6.6, "upper_mark_eV": -2.8}, "Te 5s": {"electrons_per_atom": 1.7, "centre_eV": -10.18, "lower_mark_eV": -13.5, "upper_mark_eV": -5.7}, "Te 5p": {"electrons_per_atom": 3.7, "centre_eV": -2.01, "lower_mark_eV": null, "upper_mark_eV": -0.2}, "Cl 3p": {"electrons_per_atom": 5.3, "centre_eV": -2.89, "lower_mark_eV": -4.6, "upper_mark_eV": -1.6}}, "shares_within_0.3_eV_of_the_valence_band_top_percent": {"Te 5p": 62, "Cl 3p": 23, "Ta 5d": 7, "H 1s": 4, "C 2p": 2, "Te 5s": 1, "the rest": 2}, "shares_within_0.3_eV_of_the_conduction_band_bottom_percent": {"Ta 5d": 69, "Cl 3p": 26, "C 2p": 1, "the rest": 4}, "shares_of_the_highest_filled_state_percent": {"Te 5p": 60, "Cl 3p": 27, "Ta 5d": 6, "H 1s": 3, "C 2p": 2, "Te 5s": 1, "the rest": 2}, "shares_of_the_lowest_empty_state_percent": {"Ta 5d": 69, "Cl 3p": 24, "C 2p": 2, "the rest": 4}}, "ground_state": {"method": "r²SCAN+rVV10", "program": "our DFT code", "energy_above_hull_meV_per_atom": 48, "magnetic_order": "none"}, "notes_on_the_results": {"notes": ["Part of Ta 5d lies far down, among the s bands, which pull its lower mark down to −12.4 eV, and can pull its centre too, which comes out at −4.55 eV, so neither is given as a value.", "Part of C 2p lies far down, among the s bands, which pull its lower mark down to −6.2 eV, so that isn't given as a value.", "Part of Te 5p lies far down, among the s bands, which pull its lower mark down to −6.5 eV, so that isn't given as a value."]}, "run_times": {"this_property": ["Our DFT code, r²SCAN+rVV10 single point with density of states (30 atoms, 48 k-points, 486-point k-mesh for the density of states): 67 s on 16 vCPUs (AMD EPYC)."]}}